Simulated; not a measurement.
{"formula": "Pd3Cu3Al2", "space_group": "Pmmm", "property": "plasma frequency and Fermi velocity", "method": {"name": "r²SCAN", "program": "The DFT code and BoltzTraP2 26.3.1", "known_error": "In our tests on 28 metals, its plasma frequencies missed the measured ones by 13% in the median and were mostly too high, most of all in the magnets Fe and FeSn, at 1.7 and 2.6 times the measured."}, "notes": ["BoltzTraP2 interpolated the bands from 2100 irreducible k-points. The sums over the Fermi surface are at 300 K, without spin–orbit coupling. The plasma frequency is Drude's, unscreened. All electrons are taken to have one mean free path λ, which isn't calculated. Correlations that make electrons heavier are left out."], "structure": {"cell": {"a": 3.827, "b": 3.905, "c": 7.099}, "sites": [["Pd", "1a", 0, 0, 0], ["Pd", "1c", 0, 0, 0.5], ["Pd", "1f", 0.5, 0.5, 0], ["Cu", "1h", 0.5, 0.5, 0.5], ["Cu", "2r", 0, 0.5, 0.2561], ["Al", "2s", 0.5, 0, 0.248]], "relaxed_in": "r²SCAN", "starting_structure": "a calculated one from the Alexandria database"}, "values": {"plasma_frequency_eV": 5.27, "rms_fermi_velocity_1e5_m_per_s": 7.31, "resistivity_times_mean_free_path_1e-16_ohm_m2": 14.0, "lowest_plasma_frequency_eV": 4.28, "highest_plasma_frequency_eV": 5.96, "resistivity_times_mean_free_path_along_best_axis_1e-16_ohm_m2": 11.4, "resistivity_times_mean_free_path_along_worst_axis_1e-16_ohm_m2": 18.1}, "ground_state": {"method": "r²SCAN", "program": "dft", "energy_above_hull_meV_per_atom": 48, "magnetic_order": "none"}, "notes_on_the_results": {"notes": ["The plasma frequency is 5.96 eV along c, 5.42 along a and 4.28 along b, with a root mean square of 5.27. On their own k-mesh, these sums have 0.26 states per eV and atom at the Fermi level.", "The resistivity times λ is 11.4 × 10⁻¹⁶ Ω m² along c, 14.1 along a and 18.1 along b, with a harmonic mean of 14.0."]}, "run_times": {"this_property": ["r²SCAN single point with band energies (8 atoms, 392 k-points, bands at 135 k-points): 19 s on 4 vCPUs (AMD EPYC).", "r²SCAN single point with band energies, 7 runs (8 atoms, 392 k-points): from 9 s (bands at 336 k-points) to 16 s (bands at 1,050 k-points) on 16 vCPUs (AMD EPYC), summing to 89 s.", "BoltzTraP2, band interpolation and Boltzmann transport, 4 runs (8 atoms, 6 bands): from 9 s (135 irreducible k-points) to 29 s (2,100 irreducible k-points) on 4 vCPUs (AMD EPYC), summing to 60 s.", "Together these used 29 vCPU-minutes."]}}